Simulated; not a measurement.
{"fragment": "CHC", "formula": "C2H", "face": "TiSi(210)", "about": "Part of a network of reactions for the thermal atomic layer deposition of TiSi on itself. The slab was cut from the crystal at rev-vdW-DF2's lattice (a = 6.520, b = 3.632, c = 4.994 Å), and is 8.2 Å thick, with its lowest 56% of atoms held and Si outermost. In rev-vdW-DF2 it had the lowest surface energy of 38 endings of 9 low-index faces that aren't polar, each in its smallest cell, at chemical potentials midway between those of the film's equilibria with its two neighbouring solids. In rev-vdW-DF2's tests of this slab with Cl, CO and an adatom, a finer k-mesh than the energies' moved an energy of adsorption by up to 0.005 eV (0.3%), a wider cell (where the site was the same) by 0.006 eV (0.4%), and more held layers by 0.03 eV (1.6%), where the percentages are of those energies' mean size.", "method": "Plane-wave PAW DFT. rev-vdW-DF2 made the structures and vibrations, from starts that learned potentials proposed, and r²SCAN+rVV10, optB88-vdW and RPBE are single points on those structures. optB88-vdW is close kin to rev-vdW-DF2, so their agreement shows little, and RPBE has no dispersion, so it binds large fragments too weakly. A star marks what is adsorbed. Each fragment is alone in its cell on a clean face, where a film that grows is crowded and rough. Energies are electronic, with no zero-point energy unless they say so. The slab is Ti32Si32, with its lowest 36 atoms held, in a cell of 0.97 nm² by 22.5 Å, with a dipole correction. Its k-mesh is 2×2 shifted for structures and 3×3 shifted for energies, which are extrapolated from a Gaussian smearing of 0.2 eV. Each energy had a search for lower electronic states. rev-vdW-DF2's also tested for a magnet, and the other methods have spin only where it found one. Free molecules and solids were relaxed in rev-vdW-DF2 too, in cells and meshes of their own, and each method has one cutoff for them and the slab. Atoms count as bonded within 1.22 times the sum of their covalent radii plus 0.1 Å, and hollows of different stacking aren't told apart. Wavenumbers are with the slab held still, so by the reduced mass the stretch of a bond to one of its atoms is too low, by up to about half where that atom is much the lighter.", "search": "The learned potential PET-MAD relaxed 40 starts, which were made by docking it at random sites. It then tried 16 changes to the lowest. Another learned potential relaxed 96 more starts. DFT relaxed 4 of the proposed structures.", "known_errors": ["Against 9 binding energies of H, O and small molecules on Ru, Rh and Ir, derived from measurements, the mean absolute error was 0.33 eV (29% of the mean size) in rev-vdW-DF2, 0.49 (43%) in r²SCAN+rVV10, 0.33 (29%) in optB88-vdW and 0.29 (25%) in RPBE. In rev-vdW-DF2, all of them were too strong. RPBE's error is mostly that of NH₃ and two alkanes, which it binds too weakly or not at all. In rev-vdW-DF2, 7 differences between them of over 0.2 eV (0.61 on average) were 25% off, and 100% had the right sign. So rev-vdW-DF2 missed our pass mark (0.2 eV and 25%, with differences under 50% off and 85% right in sign). Trends between faces are barely tested. No measured case had a halogen, a precursor or a large ligand, or was on Mo or a compound.", "A random 75 early fragments were searched again, about three times as hard and from another seed. In rev-vdW-DF2 that found a state over 0.1 eV lower (3% of a mean formation energy) in 6 of them, by at most 0.8 eV. The larger ones among them had had about 50 to 65 starts on PET-MAD, where later ones have 112."], "formation_energy_eV": {"reaction": "2 CH4(g) → CHC* + 3.5 H2(g)", "rev-vdW-DF2": 2.77, "r²SCAN+rVV10": 3.11, "optB88-vdW": 2.79, "RPBE": 3.53, "range": "0.76 eV, 25% of their mean size (0.34 eV without RPBE)", "signs": "agree"}, "in_rev-vdW-DF2": {"bonded": "C to 1 Si and 2 Ti (×2)", "bonds_to_the_slab_Å": {"C1–Si(s)": [1.78], "C1–Ti(s)": [2.17, 2.19], "C2–Si(s)": [2.02], "C2–Ti(s)": [2.24, 2.34]}, "own_bonds_Å": {"C1–C2": 1.37, "C2–H3": 1.1}, "bader_charge_e": -2.01, "bader_charges_e": {"C1": -1.32, "C2": -0.77, "H3": 0.08}, "work_function_eV": {"clean": 4.59, "with_it": 4.51}, "d_band_centre_of_the_bonded_atoms_when_clean_eV": 1.05, "largest_move_of_a_slab_atom_Å": 0.19, "wavenumbers_cm-1": "275 324 387 495 513 688 1015 1379 3012", "poses_and_their_eV_above_it_on_the_structures_mesh": [["C to 1 Si and 2 Ti (×2)", 0.0], ["C to 1 Si and 2 Ti (×2)", 0.17], ["C to 1 Si and 2 Ti; C to 1 Si and 1 Ti", 0.29]], "structure_Å": "C1 0.00 0.00 0.76; C2 -0.62 -1.22 0.85; H3 -0.77 -1.82 1.75; Ti(s) 1.04 -1.10 -0.80; Ti(s) -1.86 0.18 -0.38; Si(s) 0.33 1.62 0.10; Si(s) -1.30 -2.25 -0.74"}, "run_times": ["a search for a fragment's poses with the learned potential PET-MAD (67 atoms): 104 s on 16 vCPUs (Intel Xeon).", "relaxations with a learned potential, and not DFT (67 atoms): 12 s on one shared H100.", "rev-vdW-DF2 relaxation of a slab, 5 runs (64 to 67 atoms): 52 to 126 s each on 16 vCPUs (AMD EPYC, Intel Xeon).", "rev-vdW-DF2 single point on a slab, with a search for lower electronic states, 3 runs (64 to 67 atoms): 15 to 289 s each on 16 vCPUs (AMD EPYC, Intel Xeon).", "r²SCAN+rVV10 single point on a slab, with a search for lower electronic states, 2 runs (64 to 67 atoms): 100 to 273 s each on 16 vCPUs (AMD EPYC, Intel Xeon).", "optB88-vdW single point on a slab, with a search for lower electronic states, 2 runs (64 to 67 atoms): 37 to 66 s each on 16 vCPUs (Intel Xeon).", "RPBE single point on a slab, with a search for lower electronic states, 2 runs (64 to 67 atoms): 21 to 58 s each on 16 vCPUs (AMD EPYC, Intel Xeon).", "rev-vdW-DF2 force constants of an adsorbate by finite differences in the DFT code (67 atoms): 389 s on 16 vCPUs (Intel Xeon)."]}